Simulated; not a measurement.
{"formula": "Y3Rh2Si3", "space_group": "Cmcm", "property": "dilute substitutional solute", "of": {"solute": "Fe"}, "method": {"name": "r²SCAN supercell, relaxed in a fixed cell and corrected for its strain", "program": "dft", "known_error": "In pure non-magnetic metals, plain r²SCAN missed 22 measured heats of solution by 0.13 eV on average and up to 0.5, 32 changes of volume by 0.6 Å³ and up to 3.8, with transition metals' the worst, and 18 bindings with a vacancy by 0.07 eV and up to 0.2, and all three heats at saturation were 0.3 to 0.7 eV too high; no compound was checked."}, "notes": ["One atom of Fe took the place of one of Rh or Si or Y in a supercell of 80 atoms that repeats every 10.7 Å, and the atoms were relaxed in the fixed cell. Each of five unlike sites was calculated.", "An element's sites are numbered in the order in which the structure lists them."], "structure": {"cell": {"a": 4.177, "b": 10.655, "c": 13.749}, "sites": [["Y", "4c", 0, 0.1445, 0.25], ["Y", "8f", 0, 0.4203, 0.1136], ["Rh", "8f", 0, 0.2854, 0.5794], ["Si", "4c", 0, 0.8361, 0.25], ["Si", "8f", 0, 0.1117, 0.0396]], "relaxed_in": "r²SCAN", "starting_structure": "a calculated one from the Materials Project"}, "values": {"replaces": "Rh", "heat_of_solution_from_its_element_eV": 0.18, "chemical_potential_of_the_replaced_atom_for_that_heat_from_its_element_eV": -1.49, "heat_of_solution_at_saturation_eV": 0.18, "change_of_volume_Å3_per_solute_atom": -0.8, "solute_moment_μB": 2.5}, "ground_state": {"method": "r²SCAN", "program": "dft", "energy_above_hull_meV_per_atom": 5, "magnetic_order": "none"}, "notes_on_the_results": {"notes": ["Its heat of solution on Rh is 0.18 eV, counted from ferromagnetic bcc Fe (space group Im-3m). That is for the growth of the host that favours the solute most, with a chemical potential, counted from the element at 0 K, of −1.49 eV for Rh, in equilibrium with solid YRhSi from the Materials Project and solid Y₂RhSi₂ from the Materials Project. The heat would be 0.94 eV on Si2, 1.59 eV on Si1, 1.99 eV on Y1 and 2.24 eV on Y2, in the growth that favours each. So those differences needn't be site preferences. The Fe prefers the site of Rh to that of Si2 by 0.92 eV where the host is grown poorest in Rh or Y, and the site of Rh to that of Si2 by 0.76 eV where it is poorest in Si. None of the compounds of Fe that were calculated would form first in that growth, so the heat at saturation is the same. The higher the heat at saturation, the less dissolves. r²SCAN puts the magnetic metal Fe too low in energy beside many of its compounds, so a heat that is counted from it may be some tenths of an eV too high, above all where the solute loses its moment.", "With the Fe on Rh, relaxing moves the nearest atoms: 4 Si by 0.03 Å inwards on average. The Fe ends 0.06 Å off the site, and as nearest neighbours has 4 Si at 2.39 to 2.61 Å. By the cell's stress and the host's bulk modulus, each atom of Fe would shrink the crystal by 0.8 Å³, or 4% of a mean atom's volume. The Fe has a moment of 2.46 μB. A real solute's may fluctuate or be screened, which this calculation can't show, and its size and heat depend on it. The cell has a net moment of 1.88 μB, along the solute's.", "On Si2 the Fe would change the volume by +1.6 Å³, has a moment of 2.90 μB, and has 1 Si at 2.50 Å, 3 Rh at 2.53 to 2.71 Å and 3 Y at 2.91 Å. On Si1 it would change the volume by +1.1 Å³, has a moment of 2.93 μB, and has 2 Rh at 2.60 Å and 6 Y at 2.88 to 2.99 Å. On Y1 it would change the volume by −9.2 Å³, has a moment of 2.92 μB, and has 5 Si at 2.56 to 3.77 Å, 2 Y at 3.16 Å and 4 Rh at 3.20 Å. On Y2 it would change the volume by −11.2 Å³, has a moment of 3.21 μB, and has 7 Si at 2.69 to 3.30 Å, 4 Rh at 2.85 to 3.41 Å and 1 Y at 3.15 Å.", "No site between the atoms was calculated. Each cell was relaxed again after the Fe had been pushed 0.3 Å off its place, so that no symmetry could hold it. That gained no more than 0.02 eV. A lower form may still have been missed. Zero-point motion and the entropy of vibrations are left out."]}, "run_times": {"this_property": ["Choice of a supercell: 3 s on 16 vCPUs (AMD EPYC).", "r²SCAN single point, 13 runs: from 65 s (16 atoms, 600 k-points) to 13 min (80 atoms, 120 k-points, spin-polarised) on 16 vCPUs (AMD EPYC), summing to 68 min.", "r²SCAN relaxation in a fixed cell, 20 runs (80 atoms, 18 k-points): from 61 s (4 steps) to 6.7 min (spin-polarised, 6 steps) on 16 vCPUs (AMD EPYC), summing to 68 min.", "Together these used 36 vCPU-hours.", "Its runs, timed or not, include those on the perfect crystal, but not any shared ones behind its elements' energies and its competing phases."]}}